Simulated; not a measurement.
{"formula": "CsGeClF2", "space_group": "P2_1/m", "property": "electric field gradients and quadrupole couplings", "method": {"name": "r²SCAN+rVV10", "program": "dft", "known_error": "In our tests on 74 crystals, 83 quadrupole couplings of various elements lay typically 10% from the measured ones, and within 25% four times in five, though small ones can be far off."}, "notes": ["The gradients are for atoms at rest. Vzz is the tensor's principal value of largest size. A coupling is the size of eQVzz/h, for the isotope's tabulated quadrupole moment Q (Stone, IAEA, INDC(NDS)-0833, 2021).", "The remaining notes are on the crystal's structure and ground state.", "The gap of a halide in r²SCAN+rVV10 is typically 25 to 35% too narrow, by our tests."], "values": {"sites": {"Cs": {"Vzz_1e21_V_per_m2": 4.21, "asymmetry": 0.06, "isotope": "133Cs", "quadrupole_coupling_size_MHz": 0.349, "highest_NQR_line_MHz": 0.075}, "Ge": {"Vzz_1e21_V_per_m2": -17.2, "asymmetry": 0.25, "isotope": "73Ge", "quadrupole_coupling_size_MHz": 81.5, "highest_NQR_line_MHz": 13.5}, "Cl": {"Vzz_1e21_V_per_m2": 11.5, "asymmetry": 0.01, "Vzz_axis": "towards a neighbouring Ge", "isotope": "35Cl", "quadrupole_coupling_size_MHz": 22.8, "highest_NQR_line_MHz": 11.4}, "F": {"Vzz_1e21_V_per_m2": 10.5, "asymmetry": 0.05}}}, "structure": {"cell": {"a": 5.467, "b": 6.236, "c": 7.655, "beta": 106.78}, "sites": [["Cs", "2e", 0.1891, 0.25, 0.331], ["Ge", "2e", 0.3873, 0.25, 0.8763], ["Cl", "2e", 0.815, 0.25, 0.8552], ["F", "4f", 0.2933, 0.0385, 0.7033]], "relaxed_in": "r²SCAN+rVV10", "starting_structure": "a calculated one, made by putting other elements into a structure from the Materials Project or the Crystallography Open Database and relaxing it with the learned potential PET-OMat"}, "ground_state": {"method": "r²SCAN+rVV10", "program": "dft", "energy_above_hull_meV_per_atom": 61, "magnetic_order": "none"}, "notes_on_the_results": {"notes": ["By Löwdin's projections, Cl's p orbital along the axis of Vzz holds 1.64 electrons, and the two across it 1.87 each on average. These counts move charge from anions to cations, so they compare only between sites with like neighbours, and to about 0.03 electron. In our tests such counts followed large changes of a gradient, but not always those of about 10%."]}, "run_times": {"this_property": ["r²SCAN+rVV10 single point with electric field gradients (10 atoms, 144 k-points): 25 s on 4 vCPUs (Intel Xeon).", "r²SCAN+rVV10 single point (10 atoms, 144 k-points): 32 s on 4 vCPUs (Intel Xeon).", "Together these used 3.8 vCPU-minutes."]}}